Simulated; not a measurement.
{"formula": "Zn3BeSe4", "space_group": "P-43m", "property": "band gap's change with temperature", "method": {"name": "the non-adiabatic theory of Allen, Heine and Cardona, with r²SCAN's electrons and harmonic phonons from displaced atoms in a supercell, and a learned potential's thermal expansion", "program": "VASP 6.6.1, with our DFT code for the Born charges, the electronic permittivity and the expansion's effect on the gap; UPET 0.3.1 for the learned potentials; phonopy 4.13.0 to test the phonons; and our own scripts for the force constants, the longest polar waves, Fröhlich's estimate and the expansion", "known_error": "In our tests on tetrahedral group IV, III–V and II–VI semiconductors, 12 slopes near 300 K were typically 12% off measurement, mostly too gentle, and 15 zero-point shifts 40% off (most against the values in Miglio et al., arXiv:2011.12765), mostly too large in size, but other crystals may err far more: in LiH the method missed nearly all of the gap's measured fall from 0 to 300 K."}, "notes": ["Each shift, and each change of the cell, is from the static crystal, whose atoms are at rest. A band edge's shift is positive upward in energy. The edges' wave vectors are the ground state's, and a real or warm crystal may order its valleys otherwise. Excitons, spin–orbit coupling and the phonons' anharmonicity are left out.", "The thermal expansion is by the quasi-harmonic approximation to first order, in the learned potential PET-OMAD, on a structure that the potential relaxed and DFT didn't. Its strains are put on the cell that is given, and DFT gives their effect on the gap.", "Such potentials' expansions are typically 10 to 20% off measurement, and sometimes far more.", "The phonons were calculated in one supercell, of 64 atoms and with one wave vector for its electrons, and interpolated to a mesh of 16×16×16, with a correction for longer polar waves.", "The interpolation has the atoms' dipoles but not their quadrupoles, which overstates the piezoelectric coupling to sound, and can steepen the gap's fall by a few hundredths of a meV/K.", "Fröhlich's binding, αħω, is what the field of the polar phonons alone would give a carrier at its band edge, and is only for comparison. Its mass is the square of the mean of √m over directions and over the edge's bands, a polar phonon's energy from the edge.", "The gap at 300 K is the ground state's gap plus the shift, so it has that gap's error.", "The remaining notes are on the crystal's structure and ground state.", "The gap in r²SCAN is typically 20 to 30% too narrow, by our tests."], "values": {"slope_at_300_K_meV_per_K": -0.49, "zero_point_shift_meV": -105, "shift_at_300_K_meV": -204, "change_from_0_to_300_K_meV": -99, "band_gap_at_300_K_in_r²SCAN_eV": 2.27, "by_vibrations_at_a_fixed_lattice": {"slope_at_300_K_meV_per_K": -0.38, "zero_point_shift_meV": -77, "shift_at_300_K_meV": -157}, "by_thermal_expansion": {"slope_at_300_K_meV_per_K": -0.11, "zero_point_shift_meV": -27, "shift_at_300_K_meV": -47}, "valence_edge_at_a_fixed_lattice": {"at": "Γ", "slope_at_300_K_meV_per_K": 0.17, "zero_point_shift_meV": 44, "shift_at_300_K_meV": 78}, "conduction_edge_at_a_fixed_lattice": {"at": "Γ", "slope_at_300_K_meV_per_K": -0.21, "zero_point_shift_meV": -33, "shift_at_300_K_meV": -79}, "frohlich_coupling": {"hole": 0.91, "electron": 0.41}, "frohlich_binding_meV": {"hole": 32, "electron": 15}, "frohlich_mass_m_e": {"hole": 0.78, "electron": 0.16}, "mean_electronic_permittivity": 6.2, "mean_static_permittivity": 9.0, "mean_polar_phonon_meV": 35, "mean_phonon_meV": 24, "rms_displacement_along_one_axis_pm": {"Be": {"0 K": 7.1, "300 K": 10.4}, "Zn": {"0 K": 4.7, "300 K": 10.5}, "Se": {"0 K": 4.1, "300 K": 8.8}}, "volume_change_in_a_learned_potential_percent": {"0 K": 0.55, "300 K": 0.94}}, "structure": {"cell": {"a": 5.54}, "sites": [["Zn", "3c", 0, 0.5, 0.5], ["Be", "1a", 0, 0, 0], ["Se", "4e", 0.2367, 0.2367, 0.2367]], "relaxed_in": "r²SCAN", "starting_structure": "a calculated one, made by putting other elements into a structure from the Materials Project or the Crystallography Open Database and relaxing it with the learned potential PET-OMat"}, "ground_state": {"method": "r²SCAN", "program": "our DFT code", "energy_above_hull_meV_per_atom": 17, "band_gap_eV": 2.48, "magnetic_order": "none"}, "notes_on_the_results": {"notes": ["A second learned potential, PET-MAD, gives its own expansion, likewise of a structure that it relaxed, which moves the gap by −29 meV at 0 K and −53 meV at 300 K, with a slope of −0.134 meV/K.", "Halving that mesh moves the shifts at 0 and 300 K by 12 and 5 meV, and the slope by 0.03 meV/K.", "In VASP's runs for the vibrations, the gap between the wave vectors of the ground state's edges is 2.48 eV before any shift."]}, "run_times": {"this_property": ["Our DFT code, r²SCAN single point, 7 runs (8 atoms): from 6 s (5×5×5 k-mesh) to 8 s (256 k-points) on 4 vCPUs (AMD EPYC), summing to 50 s.", "Our DFT code, r²SCAN DFPT permittivity and Born charges with their ground state (8 atoms, 5×5×5 k-mesh, further k-points of its own for the field's response): 31 s on 4 vCPUs (AMD EPYC).", "The learned potential PET-OMAD, relaxation, and quasi-harmonic phonons in supercells (8-atom unit cell): 65 s on 4 vCPUs (AMD EPYC).", "Our DFT code, r²SCAN single point with band energies, 7 runs (8 atoms, 54 k-points, bands at 18 k-points): 6 to 7 s each on 4 vCPUs (AMD EPYC), summing to 48 s.", "The learned potential PET-MAD, relaxation, and quasi-harmonic phonons in supercells (8-atom unit cell): 1.9 min on 4 vCPUs (AMD EPYC)."]}}